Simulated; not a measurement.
{"formula": "AgPd(SO4)2", "space_group": "C2/m", "property": "a calculation that gave no result", "of": {"calculation": "magnetocrystalline anisotropy", "settings": {"functional": "r2SCAN", "self-consistent": false}}, "method": {"name": "magnetocrystalline anisotropy, for the crystal as relaxed in r²SCAN", "program": "dft"}, "notes": ["The remaining notes are on the crystal's structure and ground state.", "r²SCAN can choose the wrong magnetic order, or give one to a crystal that really has none."], "caution": "The crystal's structure or ground state is in some doubt; see the notes after the results.", "structure": {"cell": {"a": 8.281, "b": 5.158, "c": 7.241, "beta": 88.09}, "sites": [["Ag", "2a", 0, 0, 0], ["Pd", "2c", 0, 0, 0.5], ["S", "4i", 0.3614, 0, 0.7185], ["O", "4i", 0.2643, 0, 0.5548], ["O", "4i", 0.2767, 0, 0.8966], ["O", "8j", 0.0286, 0.2629, 0.2872]], "relaxed_in": "r²SCAN", "starting_structure": "a calculated one, made by putting other elements into a structure from the Materials Project or the Crystallography Open Database and relaxing it with the learned potential PET-OMat"}, "ground_state": {"method": "r²SCAN", "program": "dft", "energy_above_hull_meV_per_atom": 0, "magnetic_order": "antiferromagnetic"}, "notes_on_the_results": {"notes": ["The anisotropy is not settled, since second variation couldn't be solved, and self-consistent runs alone aren't made for an order of so low a symmetry. The finest k-mesh has 48 points, with a smearing of 0.05 eV.", "The remaining notes are on the crystal's structure and ground state.", "Without a U, the gap in r²SCAN of a compound with moments on an open d shell can be several times too narrow."]}, "run_times": {"this_calculation": ["r²SCAN single point with force-theorem magnetic anisotropy, stopped by an error (24 atoms, 48 k-points, spin-polarised): 40 s on 16 vCPUs (AMD EPYC).", "r²SCAN single point (24 atoms, 48 k-points, spin-polarised): 28 s on 16 vCPUs (AMD EPYC).", "pymatgen, Ewald sums of magnetic dipoles: 2 s on 4 vCPUs (AMD EPYC).", "Together these used 18 vCPU-minutes."]}}